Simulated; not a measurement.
{"material": "amorphous SiO₂/largely crystalline HfO₂ with an oxide layer of 75% Mg and 25% V", "family": "dipole layers between amorphous silica and largely crystalline hafnia", "design": {"dopant": "V", "codopant": "Mg", "share": 75}, "added_cations_1e14_per_cm2": {"Mg": 5.44, "V": 1.81}, "method": "Learned potentials made this structure. NEP89 quenched the two films, and PET-MAD relaxed them, and then, with every mass set to 25 u, melted the middle of the stack at 5000 K, held it at 3200 K for 4.5 ps, cooled it to 1400 K in 9 ps and then to 100 K, and relaxed it. r²SCAN at 500 eV (PAW, Γ point, dipole correction) then relaxed it for up to 12 steps, towards 0.12 eV/Å. Atoms tagged 0 stayed where the potentials put them, and those tagged 2 moved as one body. The undoped stacks' and crystalline oxides' values were calculated beforehand in the DFT code, with the same PAW files. A threshold shift is the vacuum step of a blank, which is the same stack with a layer of HfO₂, less this stack's.", "check_against_measurements": "This method missed its check: for six elements, differences between mean shifts were 0.32 V off, where 0.25 was allowed and predicting no change gives 0.44. That supports a large change's direction, and not its size. The other quantities are unchecked. No measured shift was compared for V.", "limits": "There is no silicon channel, gate metal or fixed charge, and the layer was put at the interface by hand. The potentials have no explicit long-range electrostatics. PET-MAD's energies favour large dipoles more than r²SCAN's do, so it probably exaggerates differences between layers. The slab's free faces can set its gap. The melt's height is fixed by an assumed volume for each oxide, which the added thickness mostly repeats.", "note": "This is one small glass. Its step scatters from glass to glass by 0.6 to 1.2 V, depending on the layer, so only the mean of many is a prediction. A state's shares are as the DFT code divides it among the atoms, and another division would give other shares.", "zero_of_the_shifts": "The blank only adds HfO₂ to HfO₂, which should shift nothing, yet its vacuum step lies 0.26 ± 0.05 V from that of the stack with no layer, for an unknown cause. So the zero of these shifts is unsure by about that much, and those from the blank were mostly more negative than the measured ones.", "threshold_shift_of_all_cells_V": {"mean": -0.298, "standard_error": 0.081, "cells": 127, "mean_from_the_stack_with_no_layer": -0.029}, "r2SCAN": {"vacuum_step_hafnia_less_silica_eV": -3.076, "slab_gap_eV": 1.903, "highest_filled_state_shares": {"O": 0.95, "Si": 0.04, "Hf": 0.0, "Mg": 0.01, "V": 0.0}, "lowest_empty_state_shares": {"O": 0.28, "Si": 0.0, "Hf": 0.02, "Mg": 0.02, "V": 0.68}, "threshold_shift_V": 1.532, "largest_force_left_eV_per_angstrom": 0.082, "dopants": {"Mg": {"effective_coordination_number": 4.2, "oxygen_bond_angstrom": 2.024, "share_of_its_oxygens_on_Si": 0.35, "share_of_its_oxygens_on_Hf": 0.55}, "V": {"effective_coordination_number": 3.75, "oxygen_bond_angstrom": 1.714, "share_of_its_oxygens_on_Si": 0.0, "share_of_its_oxygens_on_Hf": 0.62}}, "Si_O_Si_bridges": 43, "oxygens_on_one_Si": 10, "O_O_bonds": 0}, "structure_from_the_learned_potentials": {"cell_angstrom": [10.5, 10.5, 29.0], "elements": "O Si Si Si O O O Si O O O O O O O Si O O Si Si O O Si O O Si O O Si O Si O Si O Si O O O Si O O O O O Si Si O O O Si O O O O Si O O Si O O O O O Si O Si O Si Si Si O O O O O Hf O Hf O O Hf Hf Hf Hf Hf O O O Hf O O O O Hf O Hf O O O O O O O O O O O O O Hf O Hf Hf O Hf Hf O O O O Hf Hf O O O Hf O O Hf O Hf Hf Hf O O O Hf O O O O Hf O O Mg V O O O O O Mg V O Mg O O O O Mg Mg O Mg", "tags": "1110101001101010110001001000111010000111111011110110101010000101001110101111211111112121212222212212122212221221222111112111222111222211221221211111111111111111111", "positions_angstrom": [[0.73, 0.689, 12.622], [5.911, 9.303, 10.489], [0.998, 9.664, 12.102], [6.634, 8.382, 7.693], [6.094, 8.165, 11.62], [3.826, 2.789, 9.008], [0.035, 6.17, 13.558], [9.465, 2.589, 8.461], [0.504, 2.255, 7.997], [10.463, 4.145, 11.875], [1.92, 8.247, 9.282], [0.215, 10.23, 7.954], [4.407, 9.264, 9.863], [9.564, 5.928, 6.274], [6.331, 0.189, 11.216], [0.152, 10.073, 6.319], [2.308, 5.716, 12.606], [6.182, 2.718, 10.603], [8.408, 1.641, 6.024], [4.251, 2.934, 7.468], [5.741, 6.997, 7.695], [2.529, 9.272, 11.626], [5.97, 5.375, 7.616], [7.142, 5.053, 6.552], [7.862, 4.524, 11.243], [5.689, 0.572, 6.286], [8.088, 7.968, 7.15], [10.138, 7.206, 8.584], [9.023, 3.357, 11.464], [0.816, 8.66, 13.352], [6.362, 4.32, 10.607], [8.391, 1.663, 7.659], [2.993, 2.257, 10.329], [6.766, 9.087, 9.135], [2.854, 0.858, 6.332], [1.548, 0.157, 5.66], [4.211, 0.313, 5.616], [1.678, 1.24, 10.063], [0.452, 7.812, 9.863], [1.505, 4.971, 19.293], [5.081, 4.969, 11.432], [7.095, 6.696, 13.567], [2.489, 3.392, 11.298], [4.683, 4.481, 7.169], [0.641, 5.606, 12.169], [3.118, 8.455, 10.354], [5.599, 2.108, 13.082], [9.312, 2.534, 10.065], [3.076, 2.492, 6.407], [5.56, 1.572, 11.535], [0.502, 6.531, 10.866], [6.43, 4.784, 9.052], [0.04, 9.104, 10.822], [9.149, 4.119, 8.064], [5.92, 7.644, 13.17], [2.651, 0.53, 7.942], [3.574, 6.924, 10.664], [9.586, 7.378, 7.05], [9.504, 0.503, 5.626], [8.792, 3.213, 5.625], [6.974, 1.133, 5.435], [4.023, 1.296, 11.146], [6.045, 9.573, 6.78], [4.483, 2.015, 14.264], [5.433, 1.809, 7.323], [8.686, 4.574, 6.57], [8.645, 2.345, 12.614], [4.507, 9.605, 15.034], [3.866, 5.958, 11.908], [1.196, 0.878, 8.576], [6.37, 4.98, 17.653], [10.424, 8.464, 6.153], [6.759, 2.456, 17.801], [3.404, 2.148, 17.944], [1.576, 2.525, 19.946], [8.218, 6.192, 17.452], [10.195, 1.169, 21.749], [3.272, 3.669, 19.413], [4.892, 7.672, 19.898], [8.541, 4.919, 19.111], [5.141, 1.084, 17.887], [10.328, 3.842, 19.393], [10.309, 8.682, 19.339], [6.544, 8.876, 19.422], [6.695, 4.948, 23.138], [3.442, 4.823, 17.627], [4.946, 8.9, 23.502], [5.066, 2.467, 19.849], [4.946, 7.532, 22.032], [10.282, 2.159, 18.294], [3.191, 3.698, 21.552], [6.695, 6.416, 21.743], [10.198, 3.698, 21.555], [10.194, 4.947, 23.141], [3.193, 1.169, 21.747], [8.498, 1.333, 18.038], [4.942, 3.651, 23.503], [1.448, 8.897, 23.504], [3.32, 8.523, 15.095], [10.194, 6.417, 21.748], [4.628, 10.151, 19.232], [1.447, 3.65, 23.515], [1.444, 0.84, 23.564], [8.445, 0.843, 23.563], [3.152, 7.448, 17.959], [8.441, 6.095, 23.562], [6.702, 3.696, 21.555], [4.946, 0.841, 23.556], [4.936, 5.0, 19.786], [4.946, 2.282, 22.031], [6.702, 8.945, 21.549], [1.914, 7.352, 14.36], [1.444, 7.532, 22.029], [1.444, 6.094, 23.562], [8.446, 7.534, 22.03], [1.523, 6.167, 17.547], [8.804, 2.214, 16.196], [7.017, 0.05, 18.52], [8.337, 2.426, 19.867], [1.438, 7.679, 19.97], [10.195, 10.194, 23.135], [3.074, 8.884, 19.424], [1.484, 10.009, 18.929], [10.158, 7.065, 18.105], [3.197, 6.418, 21.747], [6.697, 10.197, 23.134], [10.197, 8.946, 21.548], [5.724, 8.91, 14.198], [6.692, 3.803, 19.417], [8.404, 8.135, 19.886], [1.444, 2.285, 22.038], [8.447, 2.286, 22.036], [3.194, 10.193, 23.134], [8.45, 3.652, 23.513], [8.196, 5.075, 15.854], [0.125, 3.139, 14.48], [3.194, 4.946, 23.139], [6.699, 1.168, 21.744], [0.794, 8.231, 16.006], [4.947, 6.094, 23.565], [8.448, 8.9, 23.505], [4.867, 6.262, 18.278], [3.194, 8.945, 21.547], [4.437, 6.836, 13.171], [3.141, 3.404, 16.142], [9.766, 8.993, 16.13], [9.529, 9.894, 17.741], [6.589, 7.473, 17.941], [5.161, 2.566, 15.688], [4.96, 10.173, 16.505], [1.959, 5.827, 15.686], [1.574, 1.342, 18.272], [10.446, 3.041, 16.13], [9.483, 10.161, 15.005], [8.725, 6.26, 14.337], [0.069, 4.507, 17.192], [3.133, 2.907, 14.189], [8.647, 7.703, 15.941], [4.019, 0.458, 14.286], [1.613, 2.65, 12.872], [6.906, 3.576, 16.102], [1.4, 2.209, 16.408], [9.631, 1.177, 13.687]]}, "structure_after_r2SCAN": {"cell_angstrom": [10.5, 10.5, 29.0], "elements": "O Si Si Si O O O Si O O O O O O O Si O O Si Si O O Si O O Si O O Si O Si O Si O Si O O O Si O O O O O Si Si O O O Si O O O O Si O O Si O O O O O Si O Si O Si Si Si O O O O O Hf O Hf O O Hf Hf Hf Hf Hf O O O Hf O O O O Hf O Hf O O O O O O O O O O O O O Hf O Hf Hf O Hf Hf O O O O Hf Hf O O O Hf O O Hf O Hf Hf Hf O O O Hf O O O O Hf O O Mg V O O O O O Mg V O Mg O O O O Mg Mg O Mg", "tags": "1110101001101010110001001000111010000111111011110110101010000101001110101111211111112121212222212212122212221221222111112111222111222211221221211111111111111111111", "positions_angstrom": [[0.779, 0.371, 12.651], [5.952, 9.089, 10.515], [1.057, 9.362, 12.115], [6.634, 8.382, 7.693], [6.198, 7.881, 11.565], [3.826, 2.789, 9.008], [0.084, 5.863, 13.514], [9.465, 2.589, 8.461], [0.504, 2.255, 7.997], [10.475, 3.917, 11.815], [1.97, 8.043, 9.281], [0.215, 10.23, 7.954], [4.448, 9.017, 9.911], [9.564, 5.928, 6.274], [6.348, -0.04, 11.276], [0.152, 10.073, 6.319], [2.332, 5.496, 12.554], [6.275, 2.5, 10.397], [8.408, 1.641, 6.024], [4.251, 2.934, 7.468], [5.741, 6.997, 7.695], [2.59, 8.986, 11.649], [5.97, 5.375, 7.616], [7.142, 5.053, 6.552], [7.866, 4.29, 11.24], [5.689, 0.572, 6.286], [8.088, 7.968, 7.15], [10.138, 7.206, 8.584], [9.034, 3.14, 11.46], [0.845, 8.32, 13.318], [6.402, 4.114, 10.524], [8.391, 1.663, 7.659], [3.035, 2.168, 10.296], [6.766, 9.087, 9.135], [2.854, 0.858, 6.332], [1.548, 0.157, 5.66], [4.211, 0.313, 5.616], [1.677, 1.202, 10.076], [0.498, 7.638, 9.862], [1.693, 4.133, 19.271], [5.096, 4.647, 11.373], [7.164, 6.218, 13.417], [2.575, 3.237, 11.366], [4.683, 4.481, 7.169], [0.677, 5.356, 12.1], [3.167, 8.186, 10.355], [5.691, 1.973, 12.893], [9.306, 2.379, 10.044], [3.076, 2.492, 6.407], [5.63, 1.394, 11.37], [0.538, 6.312, 10.816], [6.43, 4.784, 9.052], [0.088, 8.9, 10.836], [9.149, 4.119, 8.064], [6.026, 7.226, 13.065], [2.651, 0.53, 7.942], [3.611, 6.642, 10.613], [9.586, 7.378, 7.05], [9.504, 0.503, 5.626], [8.792, 3.213, 5.625], [6.974, 1.133, 5.435], [4.085, 1.14, 10.994], [6.045, 9.573, 6.78], [4.651, 1.636, 14.074], [5.433, 1.809, 7.323], [8.686, 4.574, 6.57], [8.702, 2.118, 12.625], [4.65, 9.184, 14.869], [3.888, 5.637, 11.832], [1.196, 0.878, 8.576], [6.584, 4.224, 17.525], [10.424, 8.464, 6.153], [6.909, 1.698, 17.634], [3.552, 1.378, 17.812], [1.744, 1.649, 19.786], [8.402, 5.496, 17.306], [10.378, 0.29, 21.582], [3.403, 2.866, 19.271], [5.089, 6.818, 19.752], [8.734, 4.113, 18.957], [5.324, 0.327, 17.91], [10.507, 3.018, 19.251], [10.49, 7.878, 19.164], [6.724, 8.07, 19.258], [6.878, 4.069, 22.97], [3.543, 4.061, 17.482], [5.13, 8.022, 23.335], [5.248, 1.624, 19.717], [5.13, 6.654, 21.865], [10.441, 1.364, 18.116], [3.374, 2.819, 21.385], [6.878, 5.537, 21.576], [10.382, 2.819, 21.388], [10.378, 4.068, 22.973], [3.376, 0.29, 21.579], [8.651, 0.58, 17.834], [5.125, 2.772, 23.335], [1.631, 8.018, 23.336], [3.374, 8.219, 14.933], [10.377, 5.538, 21.58], [4.832, 9.3, 19.148], [1.63, 2.771, 23.347], [1.627, -0.039, 23.397], [8.628, -0.036, 23.396], [3.379, 6.687, 17.804], [8.624, 5.216, 23.394], [6.885, 2.817, 21.387], [5.129, -0.038, 23.389], [5.104, 4.153, 19.61], [5.129, 1.403, 21.864], [6.886, 8.066, 21.382], [1.969, 7.0, 14.275], [1.627, 6.653, 21.862], [1.627, 5.215, 23.394], [8.629, 6.655, 21.862], [1.73, 5.399, 17.492], [8.969, 1.588, 16.017], [7.189, -0.716, 18.416], [8.51, 1.601, 19.701], [1.623, 6.834, 19.785], [10.378, 9.315, 22.968], [3.251, 8.068, 19.268], [1.666, 9.187, 18.779], [10.365, 6.301, 17.919], [3.38, 5.539, 21.58], [6.88, 9.318, 22.966], [10.38, 8.067, 21.381], [5.891, 8.422, 14.171], [6.896, 3.016, 19.25], [8.585, 7.277, 19.703], [1.627, 1.406, 21.871], [8.63, 1.407, 21.869], [3.377, 9.314, 22.966], [8.633, 2.773, 23.346], [8.395, 4.431, 15.703], [0.294, 2.675, 14.402], [3.377, 4.067, 22.971], [6.882, 0.289, 21.577], [0.847, 7.946, 15.872], [5.13, 5.215, 23.397], [8.632, 8.021, 23.338], [5.049, 5.455, 18.118], [3.377, 8.066, 21.38], [4.515, 6.486, 13.088], [3.345, 2.569, 16.075], [9.77, 8.46, 15.974], [9.646, 9.181, 17.672], [6.723, 6.722, 17.762], [5.314, 2.137, 15.498], [5.075, 9.674, 16.372], [1.998, 5.48, 15.612], [1.722, 0.51, 18.056], [10.637, 2.347, 16.003], [9.352, 9.674, 14.924], [8.77, 5.73, 14.206], [0.346, 3.735, 17.129], [3.217, 2.38, 14.106], [8.761, 7.056, 15.862], [4.355, 0.042, 14.049], [1.69, 2.246, 12.825], [7.098, 2.909, 15.919], [1.542, 1.411, 16.205], [9.591, 0.769, 13.608]]}, "run_times": ["melt and quench of 2 cells with the learned potential PET-MAD, 64 runs (163 atoms): 3,228 to 6,364 s each on 4 vCPUs (AMD EPYC, Intel Xeon).", "r²SCAN relaxation, 128 runs (163 atoms): 107 to 753 s each on 16 vCPUs (AMD EPYC, Intel Xeon).", "HSE06 single point, 4 runs (163 atoms): 547 to 902 s each on 16 vCPUs (AMD EPYC, Intel Xeon)."]}